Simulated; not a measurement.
{"formula": "Pd9ZnAl2", "space_group": "P4/mmm", "property": "relaxed structure and formation energy", "method": {"name": "r²SCAN", "program": "dft", "known_error": "On alloys and other crystals with few anions or none in our tests, it missed measured formation enthalpies by 0.05 eV per atom and volumes by 1.5% on average. Its competing phases and elements may have used any of our builds. Put on one zero, their energies agreed within 0.13 meV per atom in nine of ten, but about one magnetic run in fifty ended in another state."}, "notes": ["A learned potential took the relaxation's first steps, and DFT finished it. No distortion of lower symmetry was looked for, except any that an order of spins or orbitals brings, so the crystal may be unstable against one.", "The hull is built from a list of measured and predicted phases of these elements, in the same method. Most of those were relaxed by a learned potential and then loosely by DFT, which in a few left the potential's cell as it was.", "In our tests the cohesive energies of 22 transition metals missed by 0.4 eV per atom on average, and a compound carries its elements' errors in proportion.", "The states at the Fermi level are averaged over about 0.1 eV.", "A label such as Pd1 counts that element's sites, in the structure's order.", "The formation energy is relative to fcc Pd (ferromagnetic in r²SCAN, unlike the real metal; the moments lower that metal by about 10 meV per Pd atom), hcp Zn and fcc Al.", "Our list of phases has no other structure of this formula, so none was compared."], "values": {"formation_energy_eV_per_atom": -0.506, "energy_above_hull_meV_per_atom": 55, "cohesive_energy_eV_per_atom": 4.3, "band_gap_eV": 0.0, "states_at_fermi_level_per_eV_per_atom": 0.82, "unenhanced_sommerfeld_coefficient_mJ_per_K2_per_mol_of_atoms": 1.94, "density_g_per_cm3": 10.27, "volume_Å3_per_atom": 14.52, "magnetic_order": "none", "dimensions_of_bonding": 3, "is_polar": false, "nearest_neighbours_Å": {"Pd–Al": 2.71, "Pd–Pd": 2.73, "Pd–Zn": 2.74}, "neighbours": {"Pd1": "4 Zn at 2.74 Å and 8 Pd at 2.75 Å [cuboctahedron]", "Pd2": "8 Pd (4 at 2.73 and 4 at 2.74 Å) and 4 Al at 2.75 Å [cuboctahedron]", "Pd3": "8 Pd at 2.73 Å and 4 Al at 2.74 Å [cuboctahedron]", "Pd4": "2 Al at 2.71 Å, 8 Pd (2 at 2.73, 4 at 2.74 and 2 at 2.75 Å) and 2 Zn at 2.75 Å [cuboctahedron]", "Zn": "12 Pd (4 at 2.74 and 8 at 2.75 Å) [cuboctahedron]", "Al": "12 Pd (4 at 2.71, 4 at 2.74 and 4 at 2.75 Å) [cuboctahedron]"}, "shortest_distances_of_other_pairs_Å": {"Zn–Al": 3.85, "Zn–Zn": 3.87, "Al–Al": 3.87}, "lowest_mixture_of_other_formulas": [{"formula": "Pd13Al5", "space_group": "C2/m", "share_of_atoms": 0.375, "formation_energy_eV_per_atom": -0.714, "structure_is_by_analogy": true}, {"formula": "Pd5Al", "space_group": "Pnma", "share_of_atoms": 0.375, "formation_energy_eV_per_atom": -0.463, "structure_is_from": "the Materials Project"}, {"formula": "Pd2Zn", "space_group": "Pnma", "share_of_atoms": 0.25, "formation_energy_eV_per_atom": -0.48, "structure_is_from": "the Materials Project"}], "energy_above_that_mixture_meV_per_atom": 55}, "structure": {"cell": {"a": 3.873, "c": 11.616}, "sites": [["Pd", "1a", 0, 0, 0], ["Pd", "2e", 0, 0.5, 0.5], ["Pd", "2g", 0, 0, 0.3347], ["Pd", "4i", 0, 0.5, 0.1687], ["Zn", "1c", 0.5, 0.5, 0], ["Al", "2h", 0.5, 0.5, 0.3315]], "relaxed_in": "r²SCAN", "before_relaxation": {"source": "a calculated one from the Alexandria database", "space_group": "P4/mmm", "cell": {"a": 3.909, "c": 11.72}, "sites": [["Pd", "1a", 0, 0, 0], ["Pd", "2e", 0, 0.5, 0.5], ["Pd", "2g", 0, 0, 0.335], ["Pd", "4i", 0, 0.5, 0.1691], ["Zn", "1c", 0.5, 0.5, 0], ["Al", "2h", 0.5, 0.5, 0.3314]]}}, "notes_on_the_results": {"notes": ["No lower state came from starting with parallel or opposed spins."]}, "run_times": {"relaxation_and_ground_state": ["The learned potential PET-MAD, first guess at the structure, which DFT may not use (12 atoms): 10 s on 4 vCPUs (AMD EPYC).", "r²SCAN single point, 14 runs (12 atoms): from 8 s (243 k-points, light settings) to 34 s (243 k-points, spin-polarised, light settings) on 4 vCPUs, summing to 4.2 min.", "r²SCAN relaxation, 2 runs (12 atoms): 6 s (256 k-points, 5 steps) and 7 s (486 k-points, 4 steps) on 16 vCPUs (AMD EPYC).", "r²SCAN single point with band energies (12 atoms, 256 k-points, bands at 126 k-points): 15 s on 16 vCPUs (Intel Xeon).", "Together these used 25 vCPU-minutes."]}}